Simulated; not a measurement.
{"formula": "CsK2Ho(PO4)2", "space_group": "P-3m1", "property": "point defect", "of": {"defect": "F on O's site", "site": ["O", "2d", "1/3", "2/3", 0.9214]}, "method": {"name": "HSE06 supercell at one k-point, with the atoms held where r²SCAN left them after a search in PBEsol, and corrected for its size", "program": "VASP 6.6.1, with our DFT code for the band gap and the permittivities, and pydefect 0.10.1 for the correction"}, "notes": ["Charges from +1 to −1 were calculated, in a supercell of 56 atoms whose images lie 9.8 Å apart. There, at one mean-value k-point, away from Γ, VASP relaxed twelve defect structures with PBEsol, and then, with r²SCAN, the best at each charge that the defect held. A relaxation stops, often at its first step in the second functional, once it is predicted to gain under 4 meV more in the first or 8 meV in the second, and that gain is counted. One that runs out of steps may have up to 50 meV left. The size correction (after Kumagai and Oba) uses a static permittivity of 8.0 to 8.7 by axis. Of two sites it is on the one that is lowest at a charge of +1, by 0.65 eV in PBEsol. Its other charges were started only there, and on another site its levels may differ.", "Only the nearest neighbours are listed, so longer bonds may be left out.", "The remaining notes are on the crystal's structure and ground state.", "Ho is calculated as trivalent, with its 4f electrons held in the core, so their moment and levels are left out. Its PAW file is pslibrary's, regenerated with an added f projector that was set by agreement with VASP.", "The gap in r²SCAN is usually too narrow, but the 4f levels that are left out, above all Pr's and Tb's, can really lie inside a wide gap, and make the real one narrower still."], "caution": "Some of these results are doubtful; see the notes after them.", "values": {"host_band_gap_eV": 6.8, "stable_charges": [1, -1], "transition_levels": [{"charges": "+1/-1", "above_valence_band_eV": 4.44, "below_conduction_band_eV": 2.36}]}, "structure": {"cell": {"a": 5.651, "c": 7.955}, "sites": [["Cs", "1a", 0, 0, 0], ["K", "2d", "1/3", "2/3", 0.254], ["Ho", "1b", 0, 0, 0.5], ["P", "2d", "1/3", "2/3", 0.7313], ["O", "2d", "1/3", "2/3", 0.9214], ["O", "6i", 0.1849, 0.8151, 0.6624]], "relaxed_in": "r²SCAN", "starting_structure": "a measured one from the Crystallography Open Database"}, "ground_state": {"method": "r²SCAN", "program": "our DFT code", "energy_above_hull_meV_per_atom": 0, "magnetic_order_without_4f_moments": "none"}, "notes_on_the_results": {"notes": ["VASP then ran HSE06 on three of the defect's structures and on the perfect cell, with the atoms held. Those are the states that were stable in r²SCAN or might become so, and the hybrid hasn't tested any other charge. The valence-band top is the perfect cell's highest level, moved by r²SCAN's step from its k-point to the true top, and the gap of 6.8 eV is HSE06's by our DFT code. The 4f electrons of Ho are held in the core, so any band edge, level or trapping that they would bring is left out.", "As the Fermi level rises through the gap, the defect's charge goes from +1 to −1. (+1/−1) lies 4.44 eV above the valence-band top and 2.36 eV below the conduction-band bottom. It takes more than one electron at once (negative U), and there the charge 0 lies 0.94 eV higher.", "Counting from the valence-band top, the study from r²SCAN's energies, in the same gap, has (+1/−1) at 4.36 eV.", "At a charge of +1, it has 1 P at 1.60 Å, where O had 1 P at 1.51 Å. At a charge of −1, it has 1 K at 2.42 Å and 3 Cs at 2.96 Å, where O had 1 P at 1.51 Å (of which 1 P is now 3.41 Å away), and lies 0.8 Å off the site, and one P atom has moved 1.1 Å away from the defect's site.", "HSE06 often makes so wide a gap too narrow, by a few tenths of an eV or, in the widest, by over 2 eV, so levels may lie further from one edge or both than is given, and one just inside the true gap may be missed."], "on_the_method": {"known_error": "Twenty donors' levels were 0.13 eV from measured ones on average, but the eight deeper than 0.1 eV were 0.3 off and the worst 1.2."}}, "run_times": {"this_property": ["Our DFT code, r²SCAN single point (14 atoms, 48 k-points): 7 s on 4 vCPUs (AMD EPYC).", "Our DFT code, HSE06 single point with band energies (14 atoms, 36 k-points, bands at 1 k-point): 33 s on 16 vCPUs (AMD EPYC).", "Our DFT code, r²SCAN single point with band energies (14 atoms, 100 k-points, bands at 4 k-points): 12 s on 4 vCPUs (AMD EPYC).", "Our DFT code, r²SCAN DFPT Γ-point phonons, permittivity and Born charges with their ground state (14 atoms, 48 k-points): 2.5 min on 16 vCPUs (AMD EPYC).", "pydefect, finite-size charge corrections, 13 runs: 2 to 3 s each on 4 vCPUs, summing to 31 s.", "Its runs, timed or not, include those on the perfect crystal, and the semilocal search for the defect's structures."]}}